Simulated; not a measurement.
{"formula": "VW4Mo2", "space_group": "P-1", "property": "optical response and colour of a metal", "method": {"name": "r²SCAN", "program": "dft", "known_error": "In our tests on 21 metals, its reflectance near 633 nm missed the measured one by 4 percentage points in the median, but by 19 to 28 in copper, TiN and AuAl₂, and in an earlier test by 38 in VN."}, "notes": ["The spectrum is that of independent particles, without local fields or spin–orbit coupling. The free electrons' damping isn't calculated, but taken as 0.1 eV. The transitions between bands are smeared by 0.1 eV, and their lifetimes, which would smooth peaks and dips, are left out.", "A reflectance is a flat surface's at normal incidence, and the colour is that of its mirror reflection in daylight. They and ε are means over polarisations. The film is free-standing and has that mean ε, and the sunlight is AM1.5G. The sphere is far smaller than the wavelength, and a value for a range is a mean over photon energy.", "The lowest plasmon is taken as the first energy at which ε₁ rises through zero with an ε₂ under 2, or under 5 if that zero is sharp. The strongest peak of energy loss can lie far higher. Over 8 eV ε₁ often grazes zero, so the plasmon can be many eV wide, and another zero could have counted. Its energy hasn't been tested against measurement."], "values": {"unscreened_plasma_energy_of_free_electrons_eV": 6.8, "least_unscreened_plasma_energy_over_polarisations_eV": 6.59, "polarisation_of_plasmon_and_onset": "none, as they are those of the mean ε", "lowest_plasmon_eV": 10.76, "interband_onset_eV": null, "reflectance_percent": {"450 nm": 55, "550 nm": 56, "633 nm": 59, "650 nm": 59}, "permittivity_at_633_nm": {"ε1": -0.86, "ε2": 27}, "interband_ε2": {"0.5 eV": 29, "0.75 eV": 26, "1 eV": 36, "1.25 eV": 34, "1.5 eV": 31, "2 eV": 26, "3 eV": 22, "5 eV": 23}, "plasmonic_quality_−ε1/ε2_at_633_nm": 0.03, "colour_CIELAB": {"L*": 80, "a*": 2, "b*": 1, "C*": 2}, "sunlight_absorbed_by_an_opaque_piece_percent": 37, "daylight_through_a_10_nm_film_percent": 18, "width_of_hyperbolic_range_eV": 0.0, "absorption_of_a_small_sphere_in_water_um2_per_um3": {"400 to 700 nm": 10, "700 to 1350 nm": 4.2}, "mean_interband_ε2_from_800_to_2500_nm": 31}, "structure": {"cell": {"a": 2.725, "b": 6.831, "c": 6.834, "alpha": 118.24, "beta": 97.66, "gamma": 97.63}, "sites": [["V", "1a", 0, 0, 0], ["W", "2i", 0.1455, 0.858, 0.5747], ["W", "2i", 0.4321, 0.5745, 0.7168], ["Mo", "2i", 0.2839, 0.717, 0.1421]], "relaxed_in": "r²SCAN", "starting_structure": "a calculated one from the Alexandria database"}, "ground_state": {"method": "r²SCAN", "program": "dft", "energy_above_hull_meV_per_atom": 14, "magnetic_order": "none"}, "notes_on_the_results": {"notes": ["The free electrons' plasma energy is 6.80 eV (7.1 at 9° from a, 6.8 at 21° from b and 6.6 at 16° from c). The mean ε₁ first rises through zero at 2.07 eV, but with an ε₂ of 25 that is too damped to count as a plasmon. The lowest zero that is sharp, or has little loss, is the plasmon at 10.76 eV.", "Up to 8 eV, the mean ε₂ of the transitions between bands has local peaks of 36 at 1.0 eV and 23 at 4.9 eV. It is already over 1 at 0.3 eV, the lowest energy that is looked at, so no onset is given. A clear window, in which it stays under 1 just above the plasmon, is looked for only where the plasmon lies under 5 eV.", "The absorption of a small sphere of it in water has no strong, clear peak between 0.5 and 5 eV, but rises to 23 μm² per μm³ by 5 eV. The sphere's plasmon needs ε₁ near −3.5 and a small ε₂.", "From 4.47 eV to 4.79 eV, ε₁ is negative for one polarisation and positive for another, and that is the widest of several such stretches. But to count as hyperbolic it has to be larger in size than ε₂ in both, and no such range is 0.05 eV wide. Within that stretch it comes nearest at 4.61 eV, where ε is −1.3 + 23i at 40° from c and 1.3 + 22i at 39° from a."]}, "run_times": {"this_property": ["r²SCAN single point with independent-particle optics (7 atoms, 576 k-points, 288-point k-mesh for the optics, 119 bands, k·p interpolation between the k-points): 44 s on 16 vCPUs (AMD EPYC)."]}}